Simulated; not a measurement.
{"formula": "PrTm3S6", "space_group": "P2_1/m", "property": "electric field gradients and quadrupole couplings", "method": {"name": "r²SCAN", "program": "our DFT code", "known_error": "In our tests on 74 crystals, 83 quadrupole couplings of various elements lay typically 10% from the measured ones, and within 25% four times in five, though small ones can be far off."}, "notes": ["The gradients are for atoms at rest. Vzz is the tensor's principal value of largest size. A coupling is the size of eQVzz/h, for the isotope's tabulated quadrupole moment Q (Stone, IAEA, INDC(NDS)-0833, 2021). A site's number counts its element's sites in the structure's order.", "Any hyperfine field from the 4f moments of Pr and Tm is left out.", "The remaining notes are on the crystal's structure and ground state.", "Pr and Tm are calculated as trivalent, with their 4f electrons held in the core, so those moments and levels are left out. Their PAW files are pslibrary's, regenerated with an added f projector that was set by agreement with VASP.", "Tm's empty 4f level may really lie below the conduction band, and narrow the gap.", "The gap in r²SCAN is typically 20 to 30% too narrow, by our tests."], "caution": "Some of these results are doubtful; see the notes after them.", "values": {"sites": {"Pr": {"Vzz_1e21_V_per_m2": null}, "Tm1": {"Vzz_1e21_V_per_m2": null}, "Tm2": {"Vzz_1e21_V_per_m2": null}, "Tm3": {"Vzz_1e21_V_per_m2": null}, "S1": {"Vzz_1e21_V_per_m2": -3.06, "asymmetry": 0.09, "Vzz_axis": "towards a neighbouring Pr", "isotope": "33S", "quadrupole_coupling_size_MHz": 5.14, "highest_NQR_line_MHz": 2.57}, "S2": {"Vzz_1e21_V_per_m2": -0.71, "asymmetry": 0.74, "Vzz_axis": "along b", "isotope": "33S", "quadrupole_coupling_size_MHz": 1.19, "highest_NQR_line_MHz": 0.646}, "S3": {"Vzz_1e21_V_per_m2": 0.93, "asymmetry": 0.39, "Vzz_axis": "at 84° to its shortest bond (to Tm)", "isotope": "33S", "quadrupole_coupling_size_MHz": 1.56, "highest_NQR_line_MHz": 0.797}, "S4": {"Vzz_1e21_V_per_m2": -2.4, "asymmetry": 0.33, "Vzz_axis": "along c (towards a neighbouring Tm)", "isotope": "33S", "quadrupole_coupling_size_MHz": 4.03, "highest_NQR_line_MHz": 2.05}, "S5": {"Vzz_1e21_V_per_m2": -1.58, "asymmetry": 0.87, "Vzz_axis": "along b", "isotope": "33S", "quadrupole_coupling_size_MHz": 2.65, "highest_NQR_line_MHz": 1.48}, "S6": {"Vzz_1e21_V_per_m2": -3.54, "asymmetry": 0.11, "Vzz_axis": "along a (towards a neighbouring Tm)", "isotope": "33S", "quadrupole_coupling_size_MHz": 5.93, "highest_NQR_line_MHz": 2.97}}}, "structure": {"cell": {"a": 10.973, "b": 3.949, "c": 11.239, "beta": 108.91}, "sites": [["Pr", "2e", 0.0505, 0.25, 0.1965], ["Tm", "2e", 0.1616, 0.25, 0.5877], ["Tm", "2e", 0.4436, 0.25, 0.3333], ["Tm", "2e", 0.6792, 0.25, 0.0015], ["S", "2e", 0.121, 0.25, 0.9638], ["S", "2e", 0.3933, 0.25, 0.5571], ["S", "2e", 0.4777, 0.25, 0.1115], ["S", "2e", 0.731, 0.25, 0.7706], ["S", "2e", 0.8009, 0.25, 0.2514], ["S", "2e", 0.9182, 0.25, 0.5914]], "relaxed_in": "r²SCAN", "starting_structure": "a calculated one from the Materials Project"}, "ground_state": {"method": "r²SCAN", "program": "our DFT code", "energy_above_hull_meV_per_atom": 0, "magnetic_order_without_4f_moments": "none"}, "notes_on_the_results": {"notes": ["In 10²¹ V/m², Vzz comes out as −3.09 (asymmetry 0.47) at Pr, +5.79 (asymmetry 0.25) at Tm1, +6.63 (asymmetry 0.72) at Tm2 and −7.81 (asymmetry 0.28) at Tm3. That isn't given as a value, since the 4f electrons are frozen as a round shell, which leaves out their own gradient.", "By Löwdin's projections, S1's p orbital along the axis of Vzz holds 1.64 electrons, and the two across it 1.58 each on average; S4's p orbital along the axis of Vzz holds 1.64 electrons, and the two across it 1.59 each on average; S6's p orbital along the axis of Vzz holds 1.65 electrons, and the two across it 1.58 each on average. These counts move charge from anions to cations, so they compare only between sites with like neighbours, and to about 0.03 electron. In our tests an imbalance of under 0.2 electron followed the gradient poorly.", "Where the asymmetry is near 1, Vzz's sign and axis say little."]}, "run_times": {"this_property": ["Our DFT code, r²SCAN single point with electric field gradients (20 atoms, 90 k-points): 8 s on 16 vCPUs (AMD EPYC).", "Our DFT code, r²SCAN single point (20 atoms, 90 k-points): 25 s on 16 vCPUs (Intel Xeon).", "Together these used 8.8 vCPU-minutes."]}}